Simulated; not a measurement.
{"material": "amorphous La₅₄Ti₄₆ oxide", "nominal_atomic_percent": {"La": 19.78, "O": 63.37, "Ti": 16.85}, "how_its_cells_were_made": "The learned potential PET-MAD-S 1.6 cooled 6 melts of about 101 atoms (starting temperature 3400 to 4100 K) at 74 to 250 K/ps, with its pressure corrected to DFT's, to 45% of their starting temperature, and then to 300 K in a few ps. VASP, in r²SCAN+rVV10 without spin, then relaxed each glass's atoms and volume at 0 K. Springs kept the hot anions from pairing. So fast a quench leaves more disorder than a real glass has, and the composition may really crystallise or unmix.", "cell": "Number 1 of 6. One cell's values scatter about the glass's.", "atoms_in_the_cell": {"La": 20, "O": 64, "Ti": 17}, "structure": {"method": "A learned potential's quench, last relaxed in r²SCAN+rVV10 by our DFT code.", "cubic_cell_side_angstrom": 11.289, "positions_angstrom": {"La": [[7.21, 9.92, 3.86], [2.16, 0.82, 0.58], [3.54, 3.98, 6.37], [7.55, 8.69, 9.76], [2.62, 6.01, 2.89], [3.76, 10.03, 9.09], [10.67, 8.98, 1.98], [0.55, 2.6, 8.85], [10.61, 6.05, 10.02], [4.87, 7.83, 6.18], [5.26, 1.97, 3.42], [8.2, 3.66, 0.18], [11.09, 9.61, 9.04], [9.54, 1.64, 3.65], [8.69, 7.34, 6.66], [3.35, 9.81, 3.22], [7.76, 3.41, 7.29], [10.11, 5.59, 3.28], [6.03, 0.54, 0.32], [1.18, 7.73, 5.77]], "O": [[5.91, 6.24, 0.83], [11.29, 9.71, 6.48], [1.19, 2.31, 2.33], [7.04, 8.48, 5.63], [1.6, 9.92, 1.66], [2.47, 4.17, 4.24], [3.34, 4.92, 0.81], [7.23, 0.75, 2.88], [0.39, 8.0, 0.02], [4.93, 4.53, 2.93], [9.3, 7.53, 8.92], [7.51, 4.88, 9.54], [6.29, 10.63, 9.37], [0.65, 7.53, 8.35], [8.28, 1.33, 11.25], [1.81, 10.23, 10.36], [9.03, 6.22, 0.77], [7.71, 0.88, 6.87], [2.25, 0.37, 7.49], [4.99, 5.72, 5.27], [2.52, 6.03, 6.89], [3.28, 7.83, 1.46], [0.48, 1.06, 4.79], [4.96, 11.08, 4.59], [6.52, 1.92, 9.1], [3.93, 5.84, 9.3], [1.72, 3.05, 11.04], [10.6, 5.95, 5.66], [10.49, 3.74, 10.71], [9.82, 3.32, 1.91], [2.43, 10.43, 5.32], [6.36, 3.27, 5.07], [4.1, 0.58, 1.86], [1.05, 3.27, 6.52], [9.37, 2.93, 5.69], [10.73, 0.68, 7.51], [8.69, 7.97, 2.93], [5.54, 4.24, 7.79], [11.18, 0.87, 10.51], [7.1, 8.45, 0.75], [3.05, 8.43, 7.55], [0.55, 5.17, 1.55], [4.1, 1.13, 10.22], [11.17, 3.69, 4.18], [7.7, 5.43, 5.85], [9.18, 10.82, 4.91], [8.81, 9.81, 7.8], [3.22, 1.82, 5.03], [2.98, 7.97, 10.08], [6.24, 7.13, 8.33], [0.42, 7.39, 3.4], [6.1, 2.92, 1.19], [5.04, 10.44, 7.08], [9.49, 9.9, 10.87], [4.76, 9.63, 0.11], [10.19, 0.03, 1.91], [1.5, 5.35, 9.6], [10.14, 4.18, 7.93], [4.76, 1.58, 7.34], [3.0, 3.24, 8.74], [4.96, 3.9, 10.4], [3.11, 7.79, 4.47], [7.55, 5.48, 2.98], [5.45, 8.65, 2.77]], "Ti": [[2.42, 6.89, 8.54], [0.95, 0.0, 6.23], [1.41, 2.67, 4.16], [9.28, 11.13, 6.7], [2.94, 4.48, 10.29], [4.71, 2.49, 9.14], [7.71, 6.92, 1.73], [3.81, 0.3, 6.01], [5.12, 4.55, 1.16], [6.46, 4.99, 4.55], [9.75, 0.32, 0.16], [0.23, 3.53, 1.02], [10.75, 4.1, 6.16], [2.05, 8.68, 0.18], [5.14, 8.16, 1.07], [6.25, 0.42, 7.88], [5.81, 5.46, 9.07]]}}, "density": {"method": "The volume that VASP's r²SCAN+rVV10 gave after the learned potential's quench.", "known_error": "It was 4% from the measured density (root mean square) in 45 oxide glasses and dense films.", "g_per_cm3": 5.33}, "thermal_conductivity": {"method": "Calculated by the harmonic theory of Allen and Feldman, in r²SCAN+rVV10 without spin, by our plane-wave PAW DFT code. That relaxed the cell's atoms again at its volume, to 0.003 eV/Å, and found its force constants by perturbation theory, at 500 eV and Γ. They were interpolated to 4×4×4 wavevectors, with the long-ranged forces of the Born charges. A mode's diffusivity sums its couplings to the others by the heat flux, and we gave that sum's delta function a Gaussian's standard deviation of 0.99 meV, which is four spacings of the lower half of the modes. The modes have Bose–Einstein statistics, and the structure is frozen at every temperature. Anharmonicity, the long free paths of sound waves, any electrons' heat and a film's interfaces are left out.", "known_error": "It usually reads low, and it failed its check on films. For about 55 bulk oxide glasses at room temperature, it gave a median 0.8 of the measured value, and 0.65 to 1.1 for eight in ten. About a quarter of those were measured as diffusivities, which we multiplied by our own heat capacities. For 19 oxide and nitride films the median was 0.8 too, but that range was 0.5 to 1.6, and it predicted the changes between one laboratory's films no better than assuming none. In–Zn and In–Ga–Zn oxides read 0.45 to 0.75, and no oxide of Hf or Zr could be checked. Other temperatures are nearly unchecked, and the cold values can be much lower still, as Si₃N₄'s was at 100 K.", "cautions": ["Some of these results are doubtful; see the notes after them."], "at_300_k_w_per_m_k": 0.819, "along_x_y_and_z_at_300_k_w_per_m_k": [0.838, 0.768, 0.85], "by_temperature_w_per_m_k": {"100 K": 0.424, "150 K": 0.575, "200 K": 0.685, "250 K": 0.763, "300 K": 0.819, "400 K": 0.888, "500 K": 0.926, "600 K": 0.949}, "notes_on_the_results": {"cautions": ["In this cell, the Bragg reflections are near or over our limit for a glass, so there may be some crystalline order.", "In this cell, some interpolated modes away from Γ are imaginary, and are left out."]}}, "dielectric_response": {"method": "Perturbation theory in r²SCAN+rVV10 by our DFT code, on a shifted 2×2×2 mesh, with the ions' part from the harmonic modes at Γ. One soft mode can dominate that part in a cell.", "known_error": "These weren't themselves checked against measurements. In 356 oxide cells both constants were a median 2% above those of a method in VASP, whose static constant erred by about 25% against measured oxides. That one was 1.6 to 1.8 times too high for five of nine films with much La or Zr, and only 0.4 to 0.6 of the four highest measured constants, those of Nb₂O₅, SrTa₂O₆, LaLuO₃ and a bismuth borate.", "electronic_dielectric_constant": 4.51, "static_dielectric_constant": 25.9, "mean_born_charges_e": {"La": 4.31, "O": -2.53, "Ti": 4.47}}, "notes_on_the_results": {"remarks": ["1 of the 6 melts showed Bragg peaks at first, and ended amorphous only when cooled again, faster."]}, "run_times": ["r²SCAN+rVV10 relaxation, perturbation theory with a field and Allen–Feldman sums in our DFT code (101 atoms): 570 s on 16 vCPUs (AMD EPYC)."]}